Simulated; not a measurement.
{"formula": "AgGaTeSe", "space_group": "Cc", "property": "Raman spectrum", "method": {"name": "harmonic modes at Γ, from force constants by displacements in r²SCAN+rVV10, and Born charges and Raman tensors by perturbation theory in r²SCAN, with Placzek's formula for a powder's areas at 532 nm and 300 K, off resonance", "program": "The DFT code, with our own scripts for the modes, their symmetries and their areas", "known_error": "In our tests on 40 insulators, half of 110 measured Raman lines were met within 1.4%, and nine in ten within 7%; the line of largest area was the one that is measured strongest in 8 of 10 crystals (whose spectra we took from memory), and no efficiency was set against a measured one."}, "notes": ["Strongest means of largest area. Widths aren't calculated, and a narrow line may stand taller.", "Only a few kinds of bond are examined in naming a mode's motion, so it may also stretch others.", "Stability away from Γ wasn't calculated.", "The values leave out spin–orbit coupling.", "The remaining notes are on the crystal's structure and ground state.", "r²SCAN+rVV10 puts Cu's and Ag's filled d levels too high, so such a compound's gap is typically 0.6 to 1.1 eV too narrow, and can close."], "caution": "Some of these results are doubtful; see the notes after them.", "values": {"lines_allowed_by_symmetry": 21, "strongest_line_cm-1": 152, "strongest_line_percent_of_area": 66, "strongest_line_efficiency_1e-9_per_cm_per_sr": 11000, "total_efficiency_1e-9_per_cm_per_sr": 17000, "lines": [{"frequency_cm-1": 25, "symmetry": "A′", "area_percent_of_strongest": null, "kinetic_energy_and_motion": "Ag 60%, Te 21%, Se 15%"}, {"frequency_cm-1": 25, "symmetry": "A″", "area_percent_of_strongest": null, "kinetic_energy_and_motion": "Ag 58%, Te 25%"}, {"frequency_cm-1": 54, "symmetry": "A′", "area_percent_of_strongest": 8, "kinetic_energy_and_motion": "Ag 46%, Ga 26%, Te 16%"}, {"frequency_cm-1": 56, "symmetry": "A″", "area_percent_of_strongest": 2, "kinetic_energy_and_motion": "Ag 73%"}, {"frequency_cm-1": 73, "symmetry": "A′", "area_percent_of_strongest": "<1", "kinetic_energy_and_motion": "Ga 36%, Ag 25%, Te 21%"}, {"frequency_cm-1": 73, "symmetry": "A″", "area_percent_of_strongest": 1, "kinetic_energy_and_motion": "Ga 32%, Te 28%, Ag 27%"}, {"frequency_cm-1": 119, "symmetry": "A″", "area_percent_of_strongest": 2, "kinetic_energy_and_motion": "Ag 49%, Te 33%, Ga 15%"}, {"frequency_cm-1": 121, "symmetry": "A′", "area_percent_of_strongest": 5, "kinetic_energy_and_motion": "Ag 51%, Te 28%, Ga 16%"}, {"frequency_cm-1": 133, "symmetry": "A′", "area_percent_of_strongest": 4, "kinetic_energy_and_motion": "Te 59%, Ag 34%"}, {"frequency_cm-1": 134, "symmetry": "A″", "area_percent_of_strongest": 4, "kinetic_energy_and_motion": "Te 73%, Ag 20%"}, {"frequency_cm-1": 145, "symmetry": "A″", "area_percent_of_strongest": 4, "kinetic_energy_and_motion": "Se 36%, Ag 26%, Ga 26%"}, {"frequency_cm-1": 152, "symmetry": "A′", "area_percent_of_strongest": 100, "kinetic_energy_and_motion": "Se 53%, Te 38%"}, {"frequency_cm-1": 155, "symmetry": "A″", "area_percent_of_strongest": 4, "kinetic_energy_and_motion": "Se 77%, Ag 18%"}, {"frequency_cm-1": 159, "symmetry": "A′", "area_percent_of_strongest": 10, "kinetic_energy_and_motion": "Se 69%, Ag 28%"}, {"frequency_cm-1": 170, "symmetry": "A″", "area_percent_of_strongest": 2, "kinetic_energy_and_motion": "Te 51%, Se 37%"}, {"frequency_cm-1": 203, "symmetry": "A′", "area_percent_of_strongest": 2, "kinetic_energy_and_motion": "Ga 57%, Te 42%"}, {"frequency_cm-1": 208, "symmetry": "A″", "area_percent_of_strongest": "<1", "kinetic_energy_and_motion": "Ga 75%, Te 24%"}, {"frequency_cm-1": 224, "symmetry": "A″", "area_percent_of_strongest": "<1", "kinetic_energy_and_motion": "Se 48%, Ga 46%; stretches Ga–Se"}, {"frequency_cm-1": 224, "symmetry": "A′", "area_percent_of_strongest": "<1", "kinetic_energy_and_motion": "Ga 65%, Se 28%; stretches Ga–Se"}, {"frequency_cm-1": 234, "symmetry": "A″", "area_percent_of_strongest": "<1", "kinetic_energy_and_motion": "Ga 61%, Se 39%; stretches Ga–Se"}, {"frequency_cm-1": 235, "symmetry": "A′", "area_percent_of_strongest": "<1", "kinetic_energy_and_motion": "Se 55%, Ga 45%; stretches Ga–Se"}], "optical_modes_by_where_symmetry_allows_them": {"Raman and infrared": "10A′ + 11A″"}, "mean_electronic_permittivity": 8.9}, "structure": {"cell": {"a": 8.706, "b": 8.704, "c": 7.113, "beta": 126.12}, "sites": [["Ag", "4a", 0, 0.135, 0], ["Ga", "4a", 0.0229, 0.3848, 0.4991], ["Te", "4a", 0.152, 0.1351, 0.7505], ["Se", "4a", 0.1268, 0.3899, 0.2485]], "relaxed_in": "r²SCAN+rVV10", "starting_structure": "a calculated one from the Open Quantum Materials Database"}, "ground_state": {"method": "r²SCAN+rVV10", "program": "dft", "energy_above_hull_meV_per_atom": 12, "magnetic_order": "none"}, "notes_on_the_results": {"notes": ["Its lines under 50 cm⁻¹ aren't counted among the strongest, in the shares or in the efficiencies. They lie close to the laser's own line, and their areas go nearly as the inverse square of an unsure frequency. As calculated, and in percent of the strongest line above 50 cm⁻¹, those areas are 2 at 25 and 6 at 25 cm⁻¹.", "In the vibration at 152 cm⁻¹, with the largest move of an atom taken as 0.1 Å, the first-order changes of length include +0.03 Å for Ga–Se (2.43 Å long), +0.06 Å for Ga–Te (2.61 to 2.62 Å long), −0.07 to −0.06 Å for Ag–Se (2.64 Å long) and −0.04 Å for Ag–Te (2.77 Å long).", "With a least direct gap of only 0.78 eV in r²SCAN+rVV10, the Raman strengths are rough, and in our test a gap of 1.2 eV gave ZnO the wrong strongest line. They grow fast as a gap narrows, so any error in the gap shows in them, and a laser of 2.33 eV that is near the real gap, or above it, gives other strengths, by resonance.", "Polar modes are given at their transverse frequencies, with only the Raman area that is scattered within about 15 cm⁻¹ of those. Their longitudinal and oblique waves scatter at other frequencies, up to 255 cm⁻¹, and are left out of the lines, the total and the shares."]}, "run_times": {"this_property": ["r²SCAN+rVV10 finite-difference Γ-point phonons with their ground state (8 atoms, 180 k-points): 3.2 min on 16 vCPUs (AMD EPYC).", "r²SCAN DFPT permittivity and Born charges with their ground state (8 atoms, 180 k-points, further k-points of its own for the field's response): 4.0 min on 16 vCPUs (AMD EPYC).", "r²SCAN DFPT Raman tensors and χ⁽²⁾ with their ground state (8 atoms, 4×4×4 k-mesh, 294-point k-mesh for the density and further k-points of its own for the field's response): 20 min on 16 vCPUs (AMD EPYC).", "Together these used 7.4 vCPU-hours."]}}